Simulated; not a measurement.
{"formula": "Hf4Se", "space_group": "I-42d", "property": "optical response and colour of a metal", "method": {"name": "r²SCAN", "program": "dft", "known_error": "In our tests on 21 metals, its reflectance near 633 nm missed the measured one by 4 percentage points in the median, but by 19 to 28 in copper, TiN and AuAl₂, and in an earlier test by 38 in VN."}, "notes": ["The spectrum is that of independent particles, without local fields or spin–orbit coupling. The free electrons' damping isn't calculated, but taken as 0.1 eV. The transitions between bands are smeared by 0.1 eV, and their lifetimes, which would smooth peaks and dips, are left out.", "A reflectance is a flat surface's at normal incidence, and the colour is that of its mirror reflection in daylight. They and ε are means over polarisations. The film is free-standing and has that mean ε, and the sunlight is AM1.5G. The sphere is far smaller than the wavelength, and a value for a range is a mean over photon energy."], "caution": "Some of these results are doubtful; see the notes after them.", "values": {"unscreened_plasma_energy_of_free_electrons_eV": null, "polarisation_of_plasmon_and_onset": "none, as they are those of the mean ε", "lowest_plasmon_eV": null, "interband_onset_eV": null, "reflectance_percent": {"450 nm": 50, "550 nm": 53, "633 nm": 55, "650 nm": 54}, "permittivity_at_633_nm": {"ε1": 5.1, "ε2": 25}, "interband_ε2": {"0.5 eV": 43, "0.75 eV": 37, "1 eV": 41, "1.25 eV": 35, "1.5 eV": 29, "2 eV": 25, "3 eV": 16, "5 eV": 8.5}, "colour_CIELAB": {"L*": 78, "a*": 0, "b*": 3, "C*": 3}, "sunlight_absorbed_by_an_opaque_piece_percent": 45, "daylight_through_a_10_nm_film_percent": 20, "width_of_hyperbolic_range_eV": 0.0, "absorption_of_a_small_sphere_in_water_um2_per_um3": {"400 to 700 nm": 13, "700 to 1350 nm": 4.0}, "mean_interband_ε2_from_800_to_2500_nm": 37}, "structure": {"cell": {"a": 8.311, "c": 6.129}, "sites": [["Hf", "16e", 0.0661, 0.1952, 0.3703], ["Se", "4a", 0, 0, 0]], "relaxed_in": "r²SCAN", "starting_structure": "a calculated one from the Alexandria database"}, "ground_state": {"method": "r²SCAN", "program": "dft", "energy_above_hull_meV_per_atom": 87, "magnetic_order": "none"}, "notes_on_the_results": {"notes": ["In this method it is a semimetal, whose few free carriers depend on how the Fermi level is smeared. Their plasma energy comes out about 1.4 eV (1.2 across c and 1.8 along c), which is too rough to count as a value, and the plasmon gets none either.", "Up to 8 eV, the mean ε₂ of the transitions between bands has a local peak of 43 at 0.6 eV. It is already over 1 at 0.3 eV, the lowest energy that is looked at, so no onset is given.", "At 633 nm, by axis, ε is 7.9 + 25i across c and −0.58 + 25i along c. Depending on the polarisation, it reflects 53% across c and 58% along c, a contrast of 4 points by the unrounded values.", "The absorption of a small sphere of it in water has no strong, clear peak between 0.5 and 5 eV, but rises to 58 μm² per μm³ by 5 eV. The sphere's plasmon needs ε₁ near −3.5 and a small ε₂.", "From 2.45 eV to 3.01 eV, ε₁ is negative for one polarisation and positive for another, and that is the widest of several such stretches. But to count as hyperbolic it has to be larger in size than ε₂ in both, and no such range is 0.05 eV wide. Within that stretch it comes nearest at 2.76 eV, where ε is 1.8 + 16i across c and −1.6 + 17i along c."]}, "run_times": {"this_property": ["r²SCAN single point with independent-particle optics (10 atoms, 7×7×7 k-mesh, 223 bands, k·p interpolation between the k-points): 2.8 min on 4 vCPUs (AMD EPYC)."]}}